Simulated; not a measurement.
{"formula": "LiSr2NH2", "space_group": "Pnma", "property": "surface energy and band edges", "of": {"face": "(1 0 1)", "termination": "SrH, with H at 0.29 Å beneath it as cut"}, "method": {"name": "r²SCAN on a slab, with HSE06 for the band edges that are marked so", "program": "dft", "known_error": "In our tests on ten faces, ionisation energies were on average 0.4 eV off in HSE06 and 0.8 in r²SCAN, and up to 1.1 and 1.7 too low (MgO), and seven faces' affinities 0.3 and 0.4 eV off on average, and up to 0.9 and 1.2; the surface energy is untested."}, "notes": ["The band edges are the crystal's own, and leave out the face's states in the gap.", "The cut breaks 19.3 Sr–H (2.70 to 2.73 Å) bonds per nm², for the two new faces together.", "The slab is bare and stoichiometric. A learned potential (PET-OMat) chose its cut and starting positions, from which r²SCAN relaxed it, with its middle held. A reconstruction may have been missed.", "The remaining notes are on the crystal's structure and ground state.", "The gap in r²SCAN is typically 20 to 30% too narrow, by our tests."], "values": {"surface_energy_J_per_m2": 0.48, "ionisation_energy_eV": 2.76, "electron_affinity_eV": 0.95, "ionisation_energy_hse06_eV": 3.15, "electron_affinity_hse06_eV": 0.78, "gap_at_face_eV": 1.01, "filled_surface_states_above_valence_top_eV": 0.11, "empty_surface_states_below_conduction_bottom_eV": 0.67, "tensile_surface_stress_averaged_over_directions_N_per_m": 0.0, "outer_atoms_move_out_from_slab_middle_A": {"H": -0.12, "Sr": -0.15}}, "structure": {"cell": {"a": 7.23, "b": 3.797, "c": 14.646}, "sites": [["Li", "4c", 0.1199, 0.25, 0.2264], ["Sr", "4c", 0.1181, 0.25, 0.916], ["Sr", "4c", 0.1403, 0.25, 0.6043], ["N", "4c", 0.1278, 0.25, 0.0951], ["H", "4c", 0.1149, 0.25, 0.4308], ["H", "4c", 0.3575, 0.25, 0.7722]], "relaxed_in": "r²SCAN", "starting_structure": "a calculated one from the Materials Project", "slab": {"atoms": 72, "thickness_A": 19.4, "surface_cell": {"a": 3.8, "b": 16.33, "gamma": 90.0}}}, "ground_state": {"method": "r²SCAN", "program": "dft", "energy_above_hull_meV_per_atom": 46, "magnetic_order": "none"}, "run_times": {"this_property": ["The learned potential PET-OMat, first guess at the structure, which DFT may not use (24 atoms): 11 s on 4 vCPUs (AMD EPYC).", "The learned potential PET-OMat, screening and relaxations of candidate slabs, 3 runs (at most 128 atoms): from 56 s (1 face) to 6.4 min (15 faces) on 16 vCPUs (Intel Xeon), summing to 9.0 min.", "r²SCAN relaxation in a fixed cell, 5 runs (cell with vacuum): from 18 s (48 atoms, 10 k-points, 6 steps) to 51 s (72 atoms, 5 k-points, 7 steps) on 16 vCPUs, summing to 2.7 min.", "r²SCAN single point, 6 runs: from 11 s (24 atoms, 36 k-points) to 19 s (24 atoms, 18 k-points, cell with vacuum) on 4 vCPUs (AMD EPYC), summing to 87 s.", "r²SCAN single point, 4 runs (cell with vacuum): from 23 s (48 atoms, 12 k-points) to 47 s (72 atoms, 12 k-points) on 16 vCPUs (Intel Xeon), summing to 2.5 min.", "r²SCAN single point with band energies, 2 runs (cell with vacuum): 67 s (48 atoms, 18 k-points, bands at 26 k-points) and 88 s (72 atoms, 12 k-points, bands at 21 k-points) on 16 vCPUs (Intel Xeon).", "r²SCAN single point with band energies, 2 runs (24 atoms, 24 k-points, bands at 1 k-point): 11 s each on 4 vCPUs (AMD EPYC).", "HSE06 single point with band energies (24 atoms, 24 k-points, bands at 3 k-points): 15 s on 16 vCPUs (AMD EPYC).", "HSE06 single point, 2 runs (cell with vacuum): 31 s (24 atoms, 8 k-points) and 81 s (48 atoms, 4 k-points) on 16 vCPUs.", "Together these used 5.2 vCPU-hours.", "These runs were for 3 cuts of its faces together."]}}